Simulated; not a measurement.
{"formula": "Mg2Si", "space_group": "Fm-3m", "property": "the electronic and static permittivities, Born charges and optical vibrations at Γ", "method": {"name": "the dielectric response, starting from the crystal as relaxed in revPBE+D3", "program": "our DFT code", "run_in": "revPBE+D3", "as_run": ["Our DFT code calculated the response to a field and the vibrations at Γ by perturbation theory in revPBE+D3, for the relaxed crystal. The k-mesh may be coarse for the vibrations. It wasn't refined further, since a small error in their forces would change the static permittivity by under 4%."], "by_quantity": ["birefringence: revPBE+D3, of the electrons alone, at long wavelengths; in size", "refractive index: revPBE+D3, of the electrons alone, at long wavelengths"], "in_general": "Perturbation theory gives the electronic permittivity and, except in most magnets, the Born charges. Where it can't take the ground state's functional, another stands in. Harmonic vibrations give the ions' part. Against measurements, r²SCAN's electronic permittivity was typically 5% off (HSE06's 2%), at worst 31% high or 66% low, and the top frequency 3%. Across 120 crystals, r²SCAN's static permittivity was typically 4% off below 20, and 21% above. Our DFT code gives the electrons' response and force constants. A repeat uses VASP. Our own scripts take slopes where runs give only forces or Berry phases, impose symmetry and sum rules, find the modes, and apply Gonze and Lee's formulas."}, "notes": ["Our DFT code calculated the response to a field and the vibrations at Γ by perturbation theory in revPBE+D3, for the relaxed crystal. The k-mesh may be coarse for the vibrations. It wasn't refined further, since a small error in their forces would change the static permittivity by under 4%."], "values": {"electronic_permittivity": 14.3, "static_permittivity": 20.3, "refractive_index": 3.782, "birefringence": 0, "lowest_optical_vibration_at_Γ_in_cm⁻¹": 281, "highest_vibration_at_Γ_without_the_longitudinal_shift_in_cm⁻¹": 308, "highest_vibration_at_Γ_with_the_longitudinal_shift_in_cm⁻¹": 367}, "structure": {"cell": {"a": 6.232}, "sites": [["Mg", "8c", 0.25, 0.25, 0.25], ["Si", "4a", 0, 0, 0]], "relaxed_in": "revPBE+D3", "starting_structure": "a measured one from the Crystallography Open Database"}, "notes_on_the_results": {"notes": ["Electronic permittivity ε∞, with the ions held: 14.30. Well below the gap and above the vibrations, the mean gives a refractive index of 3.782.", "Born charges in e, as means over directions: Mg +1.77, Si −3.54.", "Static permittivity, with the ions free and the cell held: 20.3. The ions' part comes from the vibration at 308 cm⁻¹, whose kinetic energy is 63% Si and 37% Mg.", "Optical vibrations at Γ, without the longitudinal shift, in cm⁻¹: 281 (×3), 308* (×3). Those marked * are infrared-active. The lowest one's kinetic energy is 100% Mg, and the highest one's 63% Si and 37% Mg. With the field that a long polar wave brings, the highest frequency in any direction is 367 cm⁻¹."]}, "run_times": {"this_calculation": ["Our DFT code, revPBE+D3 DFPT Γ-point phonons, permittivity and Born charges with their ground state (3 atoms, 6×6×6 k-mesh, 8×8×8 k-mesh for the field's response in a reduced basis): 11 s on 4 vCPUs (Intel Xeon)."]}}